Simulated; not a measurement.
{"formula": "Cs2ZnGe3Te8", "space_group": "P2_12_12_1", "property": "relaxed structure and ground state", "method": {"name": "MS2", "program": "VASP 6.6.1", "in_general": "The crystal is relaxed with density functional theory in VASP, a plane-wave PAW code, using MS2, a meta-GGA functional, with spin. DFT starts from a learned potential's guess (PET-MAD or PET-OMat) where that lies near the starting structure, and from the starting structure too where the guess goes far. A few collinear magnetic orders are tried wherever a moment survives, and the relaxation keeps the starting symmetry unless such an order lowers it. All this is at 0 K, for perfectly ordered crystals, without zero-point energy, spin–orbit coupling, a Hubbard U or long-range dispersion forces. VASP gives the energies, forces and stresses, and our own optimiser moves the atoms and the cell, with the stress corrected for the finite cutoff. In our tests, runs on one structure settled in states up to 0.17 eV per atom apart, and volumes were up to 8% too small.", "caveats": ["Spin–orbit coupling, which is left out, may narrow this gap. In our tests on 257 tellurides, pooled over methods from PBE and r²SCAN to hybrids and G₀W₀, it took 0.2 eV off the gap in the median, and up to 0.6."]}, "structure": {"cell": {"a": 8.199, "b": 13.469, "c": 18.837}, "sites": [["Cs", "4a", 0.2467, 0.1171, 0.4485], ["Cs", "4a", 0.2486, 0.811, 0.3506], ["Zn", "4a", 0.0133, 0.0025, 0.1529], ["Ge", "4a", 0.0031, 0.5139, 0.8478], ["Ge", "4a", 0.236, 0.5654, 0.5196], ["Ge", "4a", 0.2397, 0.5583, 0.1778], ["Te", "4a", 0.0078, 0.889, 0.5451], ["Te", "4a", 0.0117, 0.8923, 0.7612], ["Te", "4a", 0.0206, 0.1215, 0.2649], ["Te", "4a", 0.0286, 0.1196, 0.0403], ["Te", "4a", 0.2391, 0.3749, 0.5471], ["Te", "4a", 0.2373, 0.3795, 0.3424], ["Te", "4a", 0.2454, 0.1301, 0.6526], ["Te", "4a", 0.2426, 0.3683, 0.1504]], "relaxed_in": "MS2", "starting_structure": "a measured one from the Crystallography Open Database", "before_relaxation": {"space_group": "P2_12_12_1", "cell": {"a": 8.134, "b": 13.114, "c": 18.826}, "sites": [["Cs", "4a", 0.2474, 0.1158, 0.4498], ["Cs", "4a", 0.2467, 0.8198, 0.3487], ["Zn", "4a", 0.0118, 0.0002, 0.1543], ["Ge", "4a", 0.004, 0.5141, 0.847], ["Ge", "4a", 0.2366, 0.57, 0.517], ["Ge", "4a", 0.2428, 0.5558, 0.1761], ["Te", "4a", 0.0087, 0.8841, 0.5472], ["Te", "4a", 0.0134, 0.8905, 0.7621], ["Te", "4a", 0.0201, 0.1203, 0.268], ["Te", "4a", 0.0296, 0.1245, 0.0426], ["Te", "4a", 0.2394, 0.3754, 0.5457], ["Te", "4a", 0.2402, 0.3736, 0.3427], ["Te", "4a", 0.2434, 0.1342, 0.6518], ["Te", "4a", 0.2457, 0.3614, 0.1473]]}}, "values": {"volume_Å3_per_atom": 37.15, "density_g_per_cm3": 5.01, "formation_energy_eV_per_atom": -0.426, "band_gap_eV": 0.82, "least_direct_gap_eV": 0.82, "magnetic_order": "none"}, "measured": ["Measured at an unlisted temperature: a = 8.134 Å, b = 13.114 Å and c = 18.826 Å (Morris et al., Chemistry of Materials, 2013; COD 4001808). The relaxed volume is 3.6% larger. In the measured cell, the relaxed fractional coordinates put every atom within 0.13 Å of its measured place. One Cs atom's nearest Cs in the measured crystal lies at 4.32 Å, and in the relaxed one those two lie 4.52 Å apart. Either the calculation or the measurement may be at fault, since published coordinates are often much less sure than the cell."], "notes_on_the_results": {"notes": ["Relaxed Cs₂ZnGe₃Te₈: space group P2_12_12_1, 56 atoms in the primitive cell, 37.15 Å³ per atom, 5.01 g/cm³", "Neighbours: Cs1 has 9 Te at 3.85 to 4.16 Å. Cs2 has 9 Te at 3.81 to 4.29 Å [2 more Te at 4.76 to 4.86 Å]. Zn has 4 Te (1 at 2.64, 2 at 2.65 and 1 at 2.67 Å) [ZnTe₄ tetrahedron, angles 99 to 116°]. Ge1, Ge2 and Ge3 have 4 Te at 2.54 to 2.63 Å [GeTe₄ tetrahedron, angles 98 to 117°]. Te1 and Te5 have 2 Ge at 2.61 to 2.63 Å (81 to 100° apart) and 3 Cs at 3.94 to 4.29 Å. Te2 and Te8 have 2 Ge at 2.60 to 2.63 Å (82 to 98° apart) and 2 Cs at 4.05 to 4.24 Å. Te3 and Te7 have 1 Ge at 2.54 to 2.57 Å, 1 Zn at 2.65 to 2.67 Å (Ge–Te–Zn 97 to 100°) and 2 Cs at 3.81 to 4.02 Å. Te4 has 1 Ge at 2.55 Å, 1 Zn at 2.65 Å (Ge–Te–Zn 98°) and 3 Cs (1 at 4.01, 1 at 4.07 and 1 at 4.12 Å). Te6 has 1 Ge at 2.57 Å, 1 Zn at 2.64 Å (Ge–Te–Zn 107°) and 1 Cs at 4.06 Å. The shortest Ge–Ge distance is 3.42 Å and Zn–Ge 3.88 Å.", "Formation energy: −0.426 eV per atom, from bcc Cs (space group Im-3m), hcp Zn (space group P6_3/mmc), Ge (space group Fd-3m) and trigonal Te (space group P3_121).", "Magnetism: no moments survive from a start with parallel spins.", "Band gap (MS2): 0.82 eV, direct, at a point near k = (0, 0.22, 0). The valence bands are as high at Γ, to within 0.01 eV. Spin–orbit coupling, which is left out, may narrow this gap. In our tests on 257 tellurides, pooled over methods from PBE and r²SCAN to hybrids and G₀W₀, it took 0.2 eV off the gap in the median, and up to 0.6. Here k is in the reciprocal axes of the conventional cell."]}, "run_times": {"this_calculation": ["The learned potential PET-MAD, first guess at the structure, which DFT may not use (56 atoms): 23 s on 4 vCPUs (AMD EPYC).", "VASP, MS2 single point (56 atoms, 4 k-points, spin-polarised, light settings): 26 min on 16 vCPUs (AMD EPYC).", "VASP, MS2 single point (56 atoms, 16 k-points): 39 min on 32 vCPUs (Intel Xeon).", "The learned potential PET-OMat, finite-difference Hessian to precondition DFT's relaxation, 2 runs (56 atoms): 14 to 24 s each on 4 vCPUs.", "VASP, MS2 relaxation, 2 runs (56 atoms): 78 min (12 k-points, 3 steps) and 2.5 h (6 k-points, 10 steps) on 32 vCPUs (AMD EPYC).", "VASP, MS2 single point with band energies (56 atoms, 12 k-points, bands at 51 k-points): 2.2 h on 32 vCPUs (AMD EPYC).", "Together these used 220 vCPU-hours."]}}